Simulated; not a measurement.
{"formula": "Cu3Ag2Ga8", "space_group": "P2/m", "property": "Bader charges", "method": {"name": "r²SCAN, with Bader's analysis of the density", "program": "our DFT code", "known_error": "In our tests on over 100 crystals, our DFT code's and VASP's mean charges of an element differed by 0.01 e in the median, and by about 0.3 e at most, in perchlorates, where our DFT code's match a calculation with all the electrons."}, "notes": ["Sites are numbered by element in the order of the structure's list, and are given only where an element's atoms differ by 0.05 e or more.", "A Bader charge is not an oxidation state: in a salt it's usually smaller, and in an alloy it also counts how the atoms share the space.", "Our own script averages the atoms' charges, and gives any maximum of the density on a bond between two like atoms of a non-metal or metalloid to those atoms.", "Electrons between the atoms, as in an electride, count as an atom's unless the density has a maximum there."], "values": {"mean_charges_e": {"Cu": -0.22, "Ag": -0.32, "Ga": 0.16}, "charges_of_unlike_sites_e": {"Cu1": -0.1, "Cu2": -0.28, "Ga1": 0.11, "Ga2": 0.21, "Ga3": 0.19, "Ga4": 0.13}, "mean_basin_volumes_Å3": {"Cu": 13.3, "Ag": 20.3, "Ga": 16.8}}, "structure": {"cell": {"a": 7.779, "b": 3.875, "c": 7.964, "beta": 116.58}, "sites": [["Cu", "1a", 0, 0, 0], ["Cu", "2n", 0.0414, 0.5, 0.7956], ["Ag", "2m", 0.471, 0, 0.6868], ["Ga", "2m", 0.1938, 0, 0.3467], ["Ga", "2m", 0.2925, 0, 0.9055], ["Ga", "2n", 0.1928, 0.5, 0.5802], ["Ga", "2n", 0.2661, 0.5, 0.1421]], "relaxed_in": "r²SCAN", "starting_structure": "a calculated one from the Alexandria database"}, "ground_state": {"method": "r²SCAN", "program": "our DFT code", "energy_above_hull_meV_per_atom": 84, "magnetic_order": "none"}, "run_times": {"this_property": ["Our DFT code, r²SCAN single point with Bader charges (13 atoms, 432 k-points): 22 s on 16 vCPUs (AMD EPYC)."]}}